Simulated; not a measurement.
{"formula": "MgZnSe2", "space_group": "Pna2_1", "property": "point defect", "of": {"defect": "Zn on Se's site", "site": ["Se", "4a", 0.0743, 0.6182, 0.3691]}, "method": {"name": "r²SCAN+rVV10 supercell at one k-point, searched from several starting structures in PBEsol, corrected for its size, and set against HSE06's band edges", "program": "VASP 6.6.1, with our DFT code for the band edges and the permittivity, and pydefect 0.10.1 for the correction"}, "notes": ["Charges from +2 to −4 were calculated, in a supercell of 48 atoms whose images lie 9.7 Å apart. There, at one mean-value k-point, away from Γ, VASP relaxed 22 defect structures with PBEsol, and then, with r²SCAN+rVV10, the best at each charge that the defect held. A relaxation stops, often at its first step in the second functional, once it is predicted to gain under 4 meV more in the first or 8 meV in the second, and that gain is counted. One that runs out of steps may have up to 50 meV left. The size correction (after Kumagai and Oba) uses a static permittivity of 7.7 to 8.1 by axis. Of two sites it is on the one that is lowest at a charge of −4, by 0.19 eV in PBEsol. Its other charges were started only there, and on another site its levels may differ.", "The remaining notes are on the crystal's structure and ground state.", "The gap in r²SCAN+rVV10 is typically 20 to 30% too narrow, by our tests."], "caution": "Some of these results are doubtful; see the notes after them.", "structure": {"cell": {"a": 7.081, "b": 8.201, "c": 6.677}, "sites": [["Mg", "4a", 0.0867, 0.1235, 0], ["Zn", "4a", 0.0802, 0.6258, 0.0021], ["Se", "4a", 0.0743, 0.6182, 0.3691], ["Se", "4a", 0.0912, 0.1324, 0.3847]], "relaxed_in": "r²SCAN+rVV10", "starting_structure": "a calculated one from the Alexandria database"}, "values": {"host_band_gap_eV": 3.12, "stable_charges": [2, 1, 0, -1], "further_charges_may_be_stable": true, "transition_levels": [{"charges": "+2/+1", "above_valence_band_eV": 1.44, "below_conduction_band_eV": 1.69}, {"charges": "+1/0", "above_valence_band_eV": 1.89, "below_conduction_band_eV": 1.24}, {"charges": "0/-1", "above_valence_band_eV": 2.65, "below_conduction_band_eV": 0.47}], "formation_energy_with_fermi_level_at_valence_band_top_eV": {"+2": 0.03, "+1": 1.47, "0": 3.35, "-1": 6.01, "-2": 9.38}, "formation_energy_with_fermi_level_in_mid_gap_eV": 3.03, "growth_for_these_energies": {"favours_the_defect": "most", "chemical_potentials_from_elements_at_0_K_eV": {"Zn": 0.0, "Se": -1.66}, "in_equilibrium_with": ["the phases into which the crystal would decompose, in its place", "elemental Zn", "solid ZnSe from the Materials Project"]}, "opposite_growth": {"chemical_potentials_from_elements_at_0_K_eV": {"Zn": -1.59, "Se": -0.07}, "in_equilibrium_with": ["the phases into which the crystal would decompose, in its place", "solid MgSe from the Materials Project", "solid ZnSe from the Materials Project", "solid MgSe₂ from the Materials Project"], "adds_to_formation_energy_eV": 3.18}, "unpaired_electrons": {"+2": 0, "+1": 1, "0": 0, "-1": 1}, "capture_of_a_carrier": {"charge_before": 2, "captures": "electron", "zero_phonon_line_eV": 1.69, "relaxation_energy_eV": 0.81, "mean_phonon_energy_meV": 16, "huang_rhys_factor": 50.4, "classical_barrier_to_nonradiative_capture_eV": 0.24, "emission_peak_if_radiative_eV": 0.87, "emission_width_at_300_K_eV": 0.49}}, "ground_state": {"method": "r²SCAN+rVV10", "program": "our DFT code", "energy_above_hull_meV_per_atom": 24, "magnetic_order": "none"}, "notes_on_the_results": {"notes": ["Aligned by the mean electrostatic potential, HSE06's valence-band top lies 0.33 eV below r²SCAN+rVV10's, and its conduction-band bottom 0.15 eV above r²SCAN+rVV10's, whose gap is 2.64 eV with the supercell's settings. Unless it is said below, a deep level stays put while those edges move, so its depth changes by that edge's shift.", "At a charge of −1, with one unpaired electron and 58% of the atoms' spin on two Zn and one Mg, it has 2 Zn at 2.37 Å and 2 Mg at 2.64 to 2.74 Å, where Se had 2 Zn at 2.45 Å and 2 Mg at 2.56 Å, and lies 0.6 Å off the site, and one Zn atom has moved 1.0 Å off its site. At a charge of 0, it has 2 Zn at 2.35 Å and 2 Mg at 2.81 to 2.84 Å, where Se had 2 Zn at 2.45 Å and 2 Mg at 2.56 Å, and lies 0.6 Å off the site, and one Zn atom has moved 0.7 Å off its site. At a charge of +1, with one unpaired electron and 63% of the atoms' spin on three Zn, it has 2 Zn at 2.44 to 2.48 Å and 2 Mg at 3.06 Å, where Se had 2 Zn at 2.45 Å and 2 Mg at 2.56 Å, and lies 0.5 Å off the site. At a charge of +2, it has 2 Zn at 2.69 to 2.73 Å, 1 Mg at 2.95 Å and 1 Se at 3.12 Å, where Se had 2 Zn at 2.45 Å and 2 Mg at 2.56 Å (of which 1 Mg is now 3.98 Å away), and lies 1.1 Å off the site.", "At a charge of −2 it or the atoms near it can rearrange, but the best such structure that was found misses being stable by 0.25 eV where it comes nearest: it has 2 Zn at 2.36 to 2.39 Å and 2 Mg at 2.49 to 2.62 Å, where Se had 2 Zn at 2.45 Å and 2 Mg at 2.56 Å, and lies 0.6 Å off the site, and one Zn atom has moved 1.1 Å off its site.", "These energies put the crystal 24 meV per atom above its competing phases of other formulas, which is within the functional's error, so it is taken as level with them, which narrows the chemical potentials' range or fixes them.", "At a charge of +2 the defect can capture an electron from the conduction-band bottom, which frees 1.69 eV. The atoms then move, by 7.9 amu^½ Å in mass-weighted distance, and give 0.81 eV to phonons, so the emission peaks at 0.87 eV. Of that relaxation, 0.11 eV is the correction for the cell's size, mostly for the ions' polarisation beyond it. The motion and its forces are only those within the cell. By the forces that set off that motion, the phonons' mean energy is 16 meV, and so the Huang–Rhys factor is 50. That makes the band 0.27 eV wide at half its height in the cold, and 0.49 eV at 300 K. The two states' parabolas cross 0.24 eV up, which is the classical barrier to capture without light. Any error in HSE06's gap passes into these energies. Stiff modes rule the phonons' mean energy, so the Huang–Rhys factor is a lower bound. In our tests in GaN, this method's emission peaks were 0.15 to 0.9 eV too low.", "A separate search, for the crystal's doping limits, found this defect lower, with a formation energy at the valence-band top of −1.27 eV at a charge of +4 and −0.17 eV at +2, though perhaps on another site. So a stable charge or a level may be missing or wrong here.", "With the Fermi level at the valence-band top, the formation energy is 13.54 eV at a charge of −3 and 17.70 eV at −4. By these runs those charges are never stable, and in a larger cell the defect may not keep them.", "Only the nearest neighbours are listed, so longer bonds may be left out. HSE06 often makes so wide a gap too narrow, by a few tenths of an eV or, in the widest, by over 2 eV, so levels may lie further from one edge or both than is given, and one just inside the true gap may be missed. The edges' error also passes into the formation energies of charged states, and of those with a shallow or localised carrier."], "on_the_method": {"known_error": "This sort of defect wasn't checked systematically, but donors' levels deeper than 0.1 eV were 0.4 eV from measured ones on average, and anion vacancies' 0.6 eV; formation energies were 0.5 eV off for Schottky and Frenkel pairs, nearly all in halides, and a like calculation of neutral oxygen vacancies was 0.8 eV off."}}, "run_times": {"this_property": ["Our DFT code, r²SCAN single point, 2 runs (16 atoms): 19 s (36 k-points) and 34 s (96 k-points) on 4 vCPUs (AMD EPYC).", "Our DFT code, r²SCAN single point with band energies (16 atoms, 36 k-points, bands at 72 k-points): 19 s on 16 vCPUs (AMD EPYC).", "Our DFT code, r²SCAN single point with band energies (16 atoms, 36 k-points, bands at 5 k-points): 22 s on 4 vCPUs (AMD EPYC).", "Our DFT code, HSE06 single point (16 atoms, 36 k-points): 2.2 min on 16 vCPUs (AMD EPYC).", "Our DFT code, r²SCAN single point with band energies (16 atoms, 54 k-points, bands at 4 k-points): 27 s on 4 vCPUs (AMD EPYC).", "Our DFT code, r²SCAN DFPT Γ-point phonons, permittivity and Born charges with their ground state (16 atoms, 48 k-points, further k-points of its own for the field's response): 2.1 min on 16 vCPUs (AMD EPYC).", "pydefect, finite-size charge corrections, 27 runs: 2 to 5 s each on 4 vCPUs, summing to 88 s.", "Its runs, timed or not, include those on the perfect crystal, and any on an element, but not those behind its hull of competing phases."]}}